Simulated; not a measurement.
{"formula": "BaSc2Se4", "space_group": "Cmcm", "property": "refractive index and optical absorption", "method": {"name": "r²SCAN+rVV10 by independent particles, moved to HSE06's gap, without excitons, local fields, phonons or spin–orbit coupling", "program": "dft", "known_error": "In our tests on 54 crystals with direct gaps over 1.2 eV, it missed the refractive index measured below the gap by 3% on average, while Abbe numbers were about a quarter too high, and absorption near the edge was often only half the measured."}, "notes": ["The onsets share the error of HSE06's gap. In our tests on 150 semiconductors to which it gave 1 to 4 eV, HSE06 missed the measured gap by 0.3 eV on average, and was up to about 1 eV too narrow in ionic ones.", "Coordinates of k are in the reciprocal axes of the conventional cell."], "caution": "Some of these results are doubtful; see the notes after them.", "structure": {"cell": {"a": 4.034, "b": 13.059, "c": 13.616}, "sites": [["Ba", "4c", 0, 0.1087, 0.25], ["Sc", "8f", 0, 0.3646, 0.0654], ["Se", "4a", 0, 0, 0], ["Se", "4c", 0, 0.4219, 0.25], ["Se", "8f", 0, 0.2659, 0.6074]], "relaxed_in": "r²SCAN+rVV10", "starting_structure": "a calculated one from the Alexandria database"}, "values": {"refractive_index_at_long_wavelengths": 2.71, "electronic_permittivity": 7.34, "refractive_index_at_589_nm": 3.05, "refractive_index_at_589_nm_by_polarisation": {"along a": 3.08, "along b": 2.96, "along c": 3.1}, "birefringence_at_long_wavelengths": 0.092, "birefringence_at_589_nm": 0.145, "abbe_number": null, "onset_of_direct_absorption_at_1_per_μm_eV": 1.98, "onset_above_band_gap_eV": 0.64, "onset_of_direct_absorption_at_10_per_μm_eV": 2.94, "direct_absorption_at_589_nm_per_μm": 2.0, "efficiency_of_an_ideal_solar_cell_0.5_μm_thick_by_direct_absorption_percent": 14.2}, "ground_state": {"method": "r²SCAN+rVV10", "program": "dft", "energy_above_hull_meV_per_atom": 38, "magnetic_order": "none"}, "notes_on_the_results": {"notes": ["Every transition is moved up by 0.52 eV, which makes the least direct gap 1.74 eV, as in HSE06. The band gap in HSE06 is 1.34 eV, and without phonons nothing is absorbed between the two.", "The transition across r²SCAN+rVV10's least direct gap, at a point near k = (0, 1, 0.25), is weak: its Kane energy 2|p|²/m is 0.02 eV, as a mean over polarisations (0.00 along a, 0.06 along b and 0.00 along c). The first transition at that point whose mean Kane energy is 1 eV or more lies 1.59 eV higher.", "Some polarisation reaches 1 per μm at 1.96 eV, and at 2.51 eV all of them do, a spread of 0.55 eV. By axis, it is first reached at 1.97 eV along a, 1.98 eV along b and 2.51 eV along c.", "Up to 9 eV, the mean ε₂, smoothed by 0.1 eV, has peaks of 10 at 3.4 eV and 7.8 at 6.6 eV.", "Light of 589 nm lies above the direct gap, so the index there is the real part of a complex one, which we haven't tested and which can change fast with the wavelength. The mean index rises by 0.2612 from 656 to 486 nm, for an Abbe number of 7.8, which doesn't count, since the crystal absorbs at or near those wavelengths.", "Sunlight (AM1.5G) offers 35.0 mA/cm² above the band gap of 1.34 eV, of which a film 500 nm thick on a mirror, with no reflection at its front, absorbs 15.0 by direct transitions. With only the radiative loss of a perfect absorber with that gap, a film's efficiency would be 14.2%. With so indirect a gap a real film also absorbs with a phonon's help, as silicon does, and could be far more efficient.", "Spin–orbit coupling, which is left out, narrows the band gap by 0.12 eV, but hardly changes the least direct one.", "The remaining notes are on the crystal's structure and ground state.", "The crystal lies 38 meV per atom above another structure of this formula, one built by analogy with a form of BaLu₂Se₄, in space group Pnma.", "At its size, the gap in r²SCAN+rVV10 is typically 20 to 40% too narrow, by our tests, and can be under half the real one."]}, "run_times": {"this_property": ["HSE06 single point with band energies (14 atoms, 40 k-points, bands at 4 k-points): 25 s on 16 vCPUs (AMD EPYC).", "r²SCAN+rVV10 single point with independent-particle optics (14 atoms, 96 k-points, 192 bands, k·p interpolation between the k-points): 1.9 min on 4 vCPUs (AMD EPYC).", "r²SCAN+rVV10 single point with independent-particle optics (14 atoms, 96 k-points, 1 k-point for the optics, 52 empty bands): 48 s on 4 vCPUs (AMD EPYC).", "Together these used 17 vCPU-minutes."]}}